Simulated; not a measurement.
{"formula": "MnHfTe4", "space_group": "P2/m", "property": "orbital make-up of the electronic states", "method": {"name": "r²SCAN+rVV10, with Löwdin's projections of the states", "program": "our DFT code", "known_error": "In our tests on 61 crystals, our DFT code and VASP agreed within 0.05 eV on a centre and 1 point on a share nine times in ten, but another choice of orbitals often changes a share by 10 to 60% of itself, and typically moves a centre by 0.1 eV, or by 0.3 for an early metal's d and 0.7 for a metal's p."}, "notes": ["Our DFT code projects the states on free atoms' orbitals, made orthogonal by Löwdin's method, and our own script averages over energy, so counts and shares are approximate.", "A shell's centre is the mean energy of the middle 80% of its filled states, over all its element's atoms, and its marks are the means around their 10% and 90% points. Its count includes its share of the bonds, so a formally empty shell has one too.", "Energies are from the Fermi level, and states are counted down to −12 eV, or −17 for Hf 5d, Te 5s and Te 5p. A shell may have gaps between its marks, so its centre is a mean and needn't be a level. Weight in a distant band can pull a mark far out, and the centre too.", "Densities of states are of both spins, and are converged to about 5%, except beside narrow peaks and in dips. Those at the Fermi level are averaged over about 0.1 eV, so beside a steep edge they take in its tail.", "The rest of the states lies in shells that aren't named, such as most elements' outer s, or in no orbital, as between the atoms. Most metals' empty p shells aren't projected on, so their neighbours' counts and shares take in part of that weight.", "These states are calculated without spin–orbit coupling, which would split Hf 5d and Te 5p.", "The remaining notes are on the crystal's structure and ground state.", "r²SCAN+rVV10 can give a metal moments that are too large, or that the real one lacks, and can choose the wrong order."], "structure": {"cell": {"a": 6.734, "b": 3.945, "c": 6.532, "beta": 91.16}, "sites": [["Mn", "1a", 0, 0, 0], ["Hf", "1e", 0.5, 0.5, 0], ["Te", "2m", 0.3232, 0, 0.7347], ["Te", "2n", 0.1565, 0.5, 0.2463]], "relaxed_in": "r²SCAN+rVV10", "starting_structure": "a calculated one from the Alexandria database"}, "values": {"filled_shells": {"Mn 3d": {"electrons_per_atom": 5.5, "centre_eV": -3.43, "lower_mark_eV": -4.5, "upper_mark_eV": -1.8}, "Hf 5d": {"electrons_per_atom": 2.8, "centre_eV": null, "lower_mark_eV": null, "upper_mark_eV": -1.1}, "Te 5s": {"electrons_per_atom": 1.8, "centre_eV": -11.11, "lower_mark_eV": -11.9, "upper_mark_eV": -8.0}, "Te 5p": {"electrons_per_atom": 4.4, "centre_eV": -2.69, "lower_mark_eV": -4.6, "upper_mark_eV": -0.9}}, "states_at_the_fermi_level_per_eV_per_atom": 0.44, "mean_states_per_eV_per_atom_in_ranges_from_the_fermi_level": {"−1.5 to 0 eV": 0.53, "−0.3 to 0 eV": 0.37, "0 to 0.3 eV": 0.39, "0 to 1.5 eV": 0.45}, "shares_at_the_fermi_level_percent": {"Te 5p": 69, "Hf 5d": 14, "Mn 3d": 12, "Te 5s": 1, "the rest": 3}, "states_at_the_fermi_level_per_eV_per_atom_of_its_element": {"Mn 3d": 0.33, "Hf 5d": 0.38, "Te 5s": 0.009, "Te 5p": 0.46}}, "ground_state": {"method": "r²SCAN+rVV10", "program": "our DFT code", "energy_above_hull_meV_per_atom": 50, "magnetic_order": "ferromagnetic"}, "notes_on_the_results": {"notes": ["Part of Hf 5d lies far down, among the s bands, which pull its lower mark down to −9.0 eV, and can pull its centre too, which comes out at −3.07 eV, so neither is given as a value.", "Within 1.5 eV of the Fermi level the density of states, per eV and atom and averaged over about 0.1 eV, is highest (0.90) at the lower end of that range. Within 1.5 eV of the Fermi level it is lowest (0.31) at −0.30 eV."]}, "run_times": {"this_property": ["Our DFT code, r²SCAN+rVV10 single point with density of states (6 atoms, 324 k-points, 1,700-point k-mesh for the density of states, spin-polarised): 79 s on 16 vCPUs (AMD EPYC)."]}}